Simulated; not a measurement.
{"defect": "a vacancy of O", "passivant": "F", "place": "0.2 Å into the amorphous Al₂O₃ from interface 1, amorphous InGaZn₄O₇ under amorphous Al₂O₃", "stack": "amorphous Al₂O₃ on amorphous InGaZn₄O₇", "series": ["the passivants of one O vacancy (at O215, a vacancy of O) in a stack of amorphous Al₂O₃ on amorphous InGaZn₄O₇, by the passivant", "F at the O vacancy of amorphous InGaZn₄O₇ in a stack of amorphous Al₂O₃ on amorphous InGaZn₄O₇, by its depth at interface 1, amorphous InGaZn₄O₇ under amorphous Al₂O₃"], "model": "The clean cell has 273 atoms and is 11.0 × 11.0 Å in the plane. It repeats 14 Å of amorphous InGaZn₄O₇ and 11 Å of amorphous Al₂O₃, with no vacuum. The periodic stack has 14 Å of amorphous InGaZn₄O₇ and 11 Å of amorphous Al₂O₃, with two abrupt interfaces and no hydrogen. Both glasses were melted and quenched together, with walls to keep their cations from mixing, on the learned potential NEP89, and then annealed on the learned potential PET-MAD, while a restraint kept the layers from polarising along the normal. This one was chosen from 10 that r²SCAN relaxed, by their energies, gaps, built-in fields and odd coordinations. r²SCAN aged it by keeping whichever of 490 local disturbances lowered it, and relaxed its atoms and its period at a fixed area. The disorder of so small a cell leaves a built-in field of about 0.6 V/nm in the amorphous Al₂O₃, in r²SCAN. It is one model of many possible local structures.", "method": "Plane-wave PAW DFT in our DFT code, with waves that fade out about a cutoff of 510 eV and end at 561, the one k-point (¼, ¼, ¼) and 0.01 eV of Gaussian smearing. The meta-GGA r²SCAN and the screened hybrid HSE06 each relaxed all the atoms, at a fixed lattice. The learned potential PET-MAD, which knows no charge, relaxed 68 starts of the bare defect and 48 with the passivant, and proposed their forms. Rough neutral single points, and then the relaxed states' orbitals, suggested which charges could be stable with the Fermi level between about -0.1 and 4.1 eV on HSE06's scale below. No charge past ±4 was tried, nor past ±2 in a cell that differs from the clean one only by an O atom or an added H. r²SCAN relaxed the likeliest forms, and any that were built by rule, with the charge +2, +1 or 0 when bare and +1 or 0 with the passivant. In each charge that the bare defect or the passivated one held, it also relaxed any new form among the lowest two that another learned potential found from those forms and 32 or more distortions. For the bare and the passivated defect that search had two rounds, whose starts and forms are counted together, repeats included. The second had more and other distortions, and handed up to twice as many forms to r²SCAN. HSE06 relaxed the lowest of them, and further starts. Each charge's lowest state was then solved again with a free spin and a search for lower electronic states. A charge counts only if it stays at the defect, and its periodic images are removed by this study's own solution of Komsa and Pasquarello's model for layered dielectrics. The single points are only of the charges that HSE06 holds. So small a cell can't show a shallow level. A layer's band edges are calculated apart, in the same functional on a k-mesh, and lined up by the potential at its inner atoms. They are the bulk material's, and lack a thin layer's confinement, though a monolayer's are those of the lone sheet. A crystal's have r²SCAN's shift from spin–orbit coupling, which nothing else has, and a glass's lie in the tails of its bands. No energy has vibrations or temperature.", "known_errors": "Against 10 measured activation energies of H₂'s reaction with dangling bonds and of the H's loss, with zero-point terms, HSE06 was 0.35 eV off on average (16% of their size). That missed our marks, but beat predicting no change between like cases. The others' mean misses were: HISS 0.36 eV (17%), r²SCAN 0.39 eV (18%). At the Si and Ge of a channel, its barriers counted from H₂ in the gas were on average 0.33 eV too low (21%), and its energies to free an H atom 0.48 eV too high (18%). Some of the measured barriers count from H₂ dissolved in the oxide, which could move that first error by 0.1 eV (6%) either way. Those are all in Si, SiGe, SiC or SiO₂, and no other material's, passivant's or step's energy was checked. r²SCAN's anharmonic X–H stretches were on average 2.6% from 12 measured ones, some of them on free surfaces. That failed our check, as it did no better between like cases than predicting no change. Against 10 measured levels of dangling bonds at Si and SiC under SiO₂, HSE06 was 0.58 eV off on average (28% of the gap). That failed our check, as it did no better between like cases than predicting no change. On Si its +1/0 levels were on average 0.31 eV too low (28%), and its 0/−1 levels 0.13 eV too high (12%). On SiC those of a C adatom over a second-layer C, which may not be the measured centre, were 2.01 eV too high (62%). Against 46 measured levels of main-group defects in bulk crystals, placed in the middle of such stacks' channels, HSE06 gave a value for 43, and was 0.13 eV off on average (7% of the gap). That missed our marks, but beat predicting no change between like cases. Against 24 measured levels of transition metals placed likewise, HSE06 was 0.18 eV off on average (13% of the gap). That passed our check. Against 9 measured levels in insulators, which are less surely assigned, HSE06 gave a value for 7, and was 0.54 eV off on average (8% of the insulator's calculated gap), mostly too low. That missed our marks, but beat predicting no change between like cases. Against 36 measured valence offsets at insulators, HSE06 was 0.73 eV off on average (36% of their size), mostly too low. That missed our marks, but beat predicting no change between like cases. HSE06's isotropic hyperfine couplings were a median of 22% from 9 measured ones. That missed our marks, but beat predicting no change between like cases. A 4×4 k-mesh moved r²SCAN's formation energies of seven defects by up to 0.03 eV (about 1%) in a stack on Si that is 12 Å wide, and a Si vacancy's by 0.18 eV (about 5%) in one of 11 Å. The search for forms had one round unless the method says two, and it can miss a lower one, above all in a glass. After one round, a harder search put some charge over 0.1 eV lower in r²SCAN in 18 of 70 random defects, by 0.55 eV on average (19% of those formation energies) and up to 1.3. After two, a third round did so in 8 of 50 others, by 0.47 eV on average (23% of those formation energies) and up to 1.0. A state with fewer than two unpaired electrons had our DFT code's light search for lower electronic states, and its standard one lowered none of 180 such states. In 139 defects, VASP's r²SCAN levels on the same structures differed by 0.02 eV on average (0.8% of the first layer's HSE06 gap). In 73 cases drawn at random, a wider search from another seed found a passivated form over 0.1 eV lower in r²SCAN for 21, by up to 3.44 eV (74% of its binding energy). In 69 cases, VASP's r²SCAN binding energy on the same structures differed by 0.03 eV on average (0.5%).", "notes": ["The lone interstitial: In HSE06's charge −1 it brings the new bonds In18–F274 and Zn41–F274. Charge +1 is lower in part of the gap, with holes in a new bond between two of the stack's anions beside the F. At the valence edge only the ion is used, since such a glass can trap holes in that way by itself.", "In HSE06 the valence band of amorphous Al₂O₃ reaches into the gap of amorphous InGaZn₄O₇, to 0.14 eV, so a level or a Fermi level under that lies in that band.", "Bare: In r²SCAN charge +2 lies 0.18 eV lower, by its relaxation alone, once the defect has moved to a site nearby, which isn't counted here.", "Bare: In r²SCAN charge +1 lies 0.44 eV lower, by its relaxation alone, once the defect has moved to a site nearby, which isn't counted here.", "Bare: No vacancy was annealed. An ionic glass can close up around an ionised one, so charge +2 may reach lower forms, which would raise its levels. In two bulk cells of amorphous IGZO, anneals gained 0.5 to 0.9 eV, though much of that may have been the glass's own ageing.", "Bare: The defect may have further levels in its own layer's wider gap, since a charge whose orbital lies in the bands of amorphous InGaZn₄O₇ can't be kept on it here.", "Bare: At a level outside the gap of amorphous InGaZn₄O₇, one of the two charges would in time give its carrier to those bands. It stays at the defect here, since this thin cell's gap is wider or its own atoms hold it.", "With the passivant: Other charges were tried only in r²SCAN, which gave none that HSE06 took up. This cell can't show a shallow level.", "With the passivant: The defect may have further levels in its own layer's wider gap, since a charge whose orbital lies in the bands of amorphous InGaZn₄O₇ can't be kept on it here."], "conventions": "Edges, levels and orbitals count from each functional's own valence edge of amorphous InGaZn₄O₇, where that layer comes nearest to the bare defect, though a lone interstitial inside that layer counts from the edge at its own place. A built-in field makes that edge vary with depth, which moves any energy that changes the charge. A binding energy is what it takes to remove the passivant, and a reaction energy is negative where passivation gives energy off. An energy at an edge or at mid-gap has the Fermi level there in amorphous InGaZn₄O₇, and each defect in its lowest held charge. Atoms keep their numbers in the clean stack, added ones follow those, and z runs across the layers. Each near atom is at its periodic image nearest the defect, so a bond may cross the cell's edge. An IAO charge is an atom's charge in our DFT code's intrinsic atomic orbitals.", "band_edges_eV": {"HSE06": {"amorphous InGaZn₄O₇": {"valence": 0.0, "conduction": 2.47}, "amorphous Al₂O₃": {"valence": 0.14, "conduction": 5.57}}, "HISS": {"amorphous InGaZn₄O₇": {"valence": 0.0, "conduction": 3.4}, "amorphous Al₂O₃": {"valence": 0.05, "conduction": 6.56}}, "TASK": {"amorphous InGaZn₄O₇": {"valence": 0.0, "conduction": 2.25}, "amorphous Al₂O₃": {"valence": 0.0, "conduction": 6.12}}, "r²SCAN": {"amorphous InGaZn₄O₇": {"valence": 0.0, "conduction": 1.32}, "amorphous Al₂O₃": {"valence": 0.09, "conduction": 4.46}}}, "binding_energy_eV": {"against a free F atom": {"with both in charge +1": {"HSE06": 6.03, "HISS": 6.34, "r²SCAN": 6.27}, "at the valence edge": {"HSE06": 3.13, "HISS": 2.98, "r²SCAN": 4.29}, "at mid-gap": {"HSE06": 4.37, "HISS": 4.68, "r²SCAN": 4.95}, "at the conduction edge": {"HSE06": 5.6, "HISS": 5.88, "r²SCAN": 5.61}}, "against interstitial F, as found at one place 7.0 Å into the amorphous InGaZn₄O₇": {"at the valence edge, with that as the fluoride ion": {"HSE06": 1.44, "r²SCAN": 1.38}, "at mid-gap, with that as the fluoride ion": {"HSE06": 1.44, "r²SCAN": 1.38}, "at the conduction edge, with that as the fluoride ion": {"HSE06": 1.44, "r²SCAN": 1.38}, "at mid-gap, with that in its lowest charge, which in HSE06 is +1": {"HSE06": 1.36, "r²SCAN": 1.38}}}, "reaction_energy_at_mid-gap_eV": {"exchanging atoms with F₂ molecules": {"HSE06": -3.59, "HISS": -4.03, "r²SCAN": -4.1}, "from HF, giving off 1/2 H₂": {"r²SCAN": -1.28}}, "effect on the gap of amorphous InGaZn₄O₇": {"bare, it has the charge +2 across the gap, as a fixed charge or an ionised donor; with the passivant, it has the charge +1 across the gap, as a fixed charge or an ionised donor": ["HSE06", "r²SCAN"], "bare, it has a deep level in the gap; with the passivant, it has the charge +1 across the gap, as a fixed charge or an ionised donor": ["HISS"]}, "lowest_held_charges_as_the_Fermi_level_rises_through_that_gap": {"bare": {"HSE06": ["+2"], "HISS": ["+2", "0"], "TASK": ["+2", "0"], "r²SCAN": ["+2"]}, "passivated": {"HSE06": ["+1"], "HISS": ["+1"], "r²SCAN": ["+1"]}}, "charge_transition_levels_eV": {"bare": {"+2/+1, which are never the lowest together in HSE06": {"HSE06": 2.9, "HISS": 3.36, "TASK": 2.36, "r²SCAN": 1.98}, "+2/0": {"HSE06": 2.55, "HISS": 3.15, "TASK": 1.81, "r²SCAN": 1.61}, "+1/0, which are never the lowest together in HSE06": {"HSE06": 2.21, "HISS": 2.94, "TASK": 1.26, "r²SCAN": 1.25}}, "passivated": "No deep level was found."}, "agreement_of_the_functionals": {"spread_of_the_binding_energy_at_mid-gap": "0.58 eV, or 13% of HSE06's binding energy", "all_give_the_reaction_with_the_elements_one_sign": true, "all_give_one_effect_on_the_gap": false}, "bare_at_mid-gap_in_HSE06": [{"charge": "+2", "net_spin_moment_mu_B": 0, "atoms": [{"atom": "Al168", "bonds_angstrom": {"O70": 1.785, "O228": 1.793, "O252": 1.839, "O118": 1.995, "O222": 2.228}, "iao_charge": 1.27, "iao_charge_in_the_clean_stack": 1.29}, {"atom": "Ga4", "bonds_angstrom": {"O77": 1.885, "O115": 1.894, "O248": 1.965, "O114": 1.994, "O222": 2.046}, "iao_charge": 1.09, "iao_charge_in_the_clean_stack": 1.13}, {"atom": "Zn52", "bonds_angstrom": {"O123": 1.847, "O118": 1.902, "O259": 1.926}, "bond_angles_degrees": [103.7, 120.0, 135.5], "iao_charge": 1.46, "iao_charge_in_the_clean_stack": 1.5}, {"atom": "Zn34", "bonds_angstrom": {"O203": 1.931, "O255": 1.949, "O222": 2.054}, "bond_angles_degrees": [94.6, 96.0, 122.7], "iao_charge": 1.53, "iao_charge_in_the_clean_stack": 1.54}, {"atom": "Ga3", "bonds_angstrom": {"O259": 1.833, "O102": 1.857, "O88": 1.871, "O140": 1.894}, "bond_angles_degrees": [87.2, 96.1, 106.0, 110.2, 114.5, 138.2], "iao_charge": 0.96, "iao_charge_in_the_clean_stack": 0.97}, {"atom": "O77", "bonds_angstrom": {"Ga4": 1.885, "Ga9": 1.892, "Zn38": 2.07}, "bond_angles_degrees": [93.5, 109.4, 119.7], "iao_charge": -0.89, "iao_charge_in_the_clean_stack": -0.79}, {"atom": "In22", "bonds_angstrom": {"O91": 2.073, "O111": 2.104, "O197": 2.119, "O122": 2.127, "O202": 2.182}, "iao_charge": 1.15, "iao_charge_in_the_clean_stack": 1.14}, {"atom": "O96", "bonds_angstrom": {"Ga8": 1.818, "Zn63": 1.865, "Zn48": 1.963}, "bond_angles_degrees": [102.9, 112.6, 116.1], "iao_charge": -1.09, "iao_charge_in_the_clean_stack": -1.04}], "distances_across_the_defect_angstrom": {"Ga4–Zn34": 3.16, "Zn52–Zn34": 3.26, "Al168–Zn52": 3.32, "Al168–Zn34": 3.4, "Al168–Ga4": 3.64, "Ga4–Zn52": 4.03}, "new_bonds_angstrom": {"Ga4–O114": 1.99, "Ga4–O222": 2.05, "Zn38–O77": 2.07, "O118–Al168": 1.99, "O142–Al166": 1.94, "Al188–O211": 2.25}, "broken_bonds_angstrom": {"Ga3–O77": 2.52, "In22–O96": 2.7, "Zn38–O269": 3.38, "Zn45–O118": 3.23, "Zn63–O142": 3.65, "Al144–O222": 3.32}, "largest_move_of_a_host_atom_angstrom": {"within 5 Å": 1.35, "beyond": 0.54}, "included_correction_for_periodic_images_eV": 0.18}], "passivated_in_HSE06": [{"charge": "+1", "net_spin_moment_mu_B": 0, "atoms": [{"atom": "F274", "bonds_angstrom": {"Al168": 1.84, "Zn52": 2.072, "Zn34": 2.208}, "bond_angles_degrees": [97.7, 111.4, 133.3], "iao_charge": -0.63}], "new_bonds_angstrom": {"Ga4–O114": 1.96, "Zn34–F274": 2.21, "Zn52–F274": 2.07, "Al168–F274": 1.84}, "largest_move_of_a_host_atom_angstrom": {"within 5 Å": 0.76, "beyond": 0.25}, "included_correction_for_periodic_images_eV": 0.06, "near_atoms_angstrom": {"F274": [0.0, 0.0, 0.0], "Al168": [-0.23, 0.48, 1.76], "Zn52": [0.44, 1.07, -1.72], "Zn34": [-1.85, -1.19, -0.23], "O222": [-1.4, -1.1, 1.74], "O118": [1.89, 1.9, -0.74], "O228": [-1.8, 1.35, 1.67], "O70": [0.63, 2.09, 1.86], "O252": [1.31, -0.15, 2.6], "Ga4": [1.12, -2.68, -0.32], "O248": [-0.58, -2.68, -1.14], "O259": [0.5, -0.47, -2.94], "O123": [-1.16, 1.83, -2.45], "O77": [2.31, -1.87, -1.42], "O255": [-3.36, 0.07, -0.12], "O115": [1.71, -2.51, 1.46], "Al166": [1.48, 2.98, 0.63]}}], "higher_forms_with_the_passivant": {"charge +1": {"r²SCAN": [{"eV_higher": 0.57, "net_spin_moment_mu_B": 0, "new_bonds_angstrom": {"Ga4–O114": 2.0, "Ga4–F274": 1.89, "Zn34–O143": 2.17, "Zn34–O228": 1.89, "Zn52–O228": 1.92, "O87–Al164": 2.19, "Al168–F274": 1.84}, "broken_bonds_angstrom": {"Zn34–O222": 2.57, "Zn38–O269": 3.09, "Zn45–O118": 2.54, "O101–Al146": 2.58, "Al144–O228": 3.11, "Al149–O228": 4.23, "Al149–O257": 2.84}}]}}, "charges_tried_and_not_held_with_the_passivant": {"r²SCAN": {"0": "an electron lay in the stack's own empty states, wholly or in part"}}, "binding_energy_in_a_second_code_eV": {"about": "r²SCAN single points on the same structures, against a free F atom, with both cells in charge +1 and no correction for their images.", "VASP 6.6.1": 6.24, "our DFT code": 6.27}, "run_times": ["r²SCAN relaxation in our DFT code, 55 runs (272 to 274 atoms): 41 to 713 s each on 16 vCPUs (AMD EPYC, Intel Xeon).", "search of the defect's forms with the learned potential PET-MAD, 6 runs (272 to 274 atoms): 195 to 466 s each on 16 vCPUs (AMD EPYC).", "r²SCAN single point with a search for lower states in our DFT code, 8 runs (272 to 274 atoms): 125 to 352 s each on 16 vCPUs (AMD EPYC, Intel Xeon).", "r²SCAN rough single points on the proposed forms in our DFT code, 9 runs (272 to 274 atoms): 67 to 110 s each on 16 vCPUs (AMD EPYC).", "relaxations with a learned potential, and not DFT, 10 runs (272 to 274 atoms): 8 to 24 s each on one shared H100.", "HSE06 relaxation in our DFT code, 4 runs (272 to 274 atoms): 354 to 564 s each on 16 vCPUs (AMD EPYC, Intel Xeon).", "HSE06 single point with a search for lower states in our DFT code (273 atoms): 607 s on 32 vCPUs (AMD EPYC).", "HSE06 relaxation in our DFT code, 3 runs (272 atoms): 17 to 32 s each on one H200.", "HSE06 single point with a search for lower states in our DFT code, 5 runs (272 to 274 atoms): 37 to 53 s each on one H200.", "HSE06 single point with a search for lower states in our DFT code, 2 runs (272 to 274 atoms): 39 to 40 s each on one H100.", "HISS single point with a search for lower states in our DFT code, 4 runs (272 to 273 atoms): 50 to 64 s each on one H200.", "HISS single point with a search for lower states in our DFT code (273 atoms): 625 s on 32 vCPUs (AMD EPYC).", "TASK single point with a search for lower states in our DFT code, 4 runs (272 to 273 atoms): 135 to 226 s each on 16 vCPUs (AMD EPYC).", "HSE06 relaxation in our DFT code (274 atoms): 873 s on 32 vCPUs (AMD EPYC).", "HSE06 relaxation in our DFT code (274 atoms): 38 s on one H100."]}